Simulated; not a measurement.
{"formula": "RhPd4Pt15", "space_group": "P4/mmm", "property": "relaxed structure and formation energy", "method": {"name": "r²SCAN", "program": "dft", "known_error": "On alloys and other crystals with few anions or none in our tests, it missed measured formation enthalpies by 0.05 eV per atom and volumes by 1.5% on average. Its competing phases and elements may have used any of our builds. Put on one zero, their energies agreed within 0.13 meV per atom in nine of ten, but about one magnetic run in fifty ended in another state."}, "notes": ["A learned potential took the relaxation's first steps, and DFT finished it. No distortion of lower symmetry was looked for, except any that an order of spins or orbitals brings, so the crystal may be unstable against one.", "The values with spin–orbit coupling rest on a further run, with no atom moved and the spins started along c. All the others leave it out.", "The hull is built from a list of measured and predicted phases of these elements, in the same method. Most of those were relaxed by a learned potential and then loosely by DFT, which in a few left the potential's cell as it was.", "In our tests the cohesive energies of 22 transition metals missed by 0.4 eV per atom on average, and a compound carries its elements' errors in proportion.", "The states at the Fermi level are averaged over about 0.1 eV.", "A label such as Pd1 counts that element's sites, in the structure's order.", "The formation energy is relative to fcc Rh, fcc Pd (ferromagnetic in r²SCAN, unlike the real metal; the moments lower that metal by about 10 meV per Pd atom) and fcc Pt.", "Our list of phases has no other structure of this formula, so none was compared.", "The magnetic orders were compared without spin–orbit coupling, which is strong on Rh, and can change which is lowest.", "r²SCAN can give a metal moments that are too large, or that the real one lacks, and can choose the wrong order."], "structure": {"cell": {"a": 3.924, "c": 19.674}, "sites": [["Rh", "1a", 0, 0, 0], ["Pd", "2g", 0, 0, 0.1992], ["Pd", "2g", 0, 0, 0.4], ["Pt", "1c", 0.5, 0.5, 0], ["Pt", "2e", 0, 0.5, 0.5], ["Pt", "2h", 0.5, 0.5, 0.1995], ["Pt", "2h", 0.5, 0.5, 0.3999], ["Pt", "4i", 0, 0.5, 0.0986], ["Pt", "4i", 0, 0.5, 0.2999]], "relaxed_in": "r²SCAN", "before_relaxation": {"source": "a calculated one from the Alexandria database", "space_group": "P4/mmm", "cell": {"a": 3.957, "c": 19.904}, "sites": [["Rh", "1a", 0, 0, 0], ["Pd", "2g", 0, 0, 0.1985], ["Pd", "2g", 0, 0, 0.4], ["Pt", "1c", 0.5, 0.5, 0], ["Pt", "2e", 0, 0.5, 0.5], ["Pt", "2h", 0.5, 0.5, 0.1995], ["Pt", "2h", 0.5, 0.5, 0.3997], ["Pt", "4i", 0, 0.5, 0.0985], ["Pt", "4i", 0, 0.5, 0.2995]]}}, "values": {"formation_energy_eV_per_atom": -0.029, "energy_above_hull_meV_per_atom": 3, "cohesive_energy_eV_per_atom": 5.38, "band_gap_eV": 0.0, "states_at_fermi_level_per_eV_per_atom": 1.51, "unenhanced_sommerfeld_coefficient_mJ_per_K2_per_mol_of_atoms": 3.56, "density_g_per_cm3": 18.94, "volume_Å3_per_atom": 15.14, "magnetic_order": "ferromagnetic", "kind_of_order_is_decided_in_this_method": true, "net_moment_μB_per_formula_unit": 6.19, "formation_energy_with_spin_orbit_eV_per_atom": -0.033, "band_gap_with_spin_orbit_eV": 0.0, "states_at_fermi_level_with_spin_orbit_per_eV_per_atom": 1.57, "dimensions_of_bonding": 3, "is_polar": false, "nearest_neighbours_Å": {"Pt–Pt": 2.76, "Rh–Pt": 2.76, "Pd–Pt": 2.77}, "neighbours": {"Rh": "12 Pt (8 at 2.76 and 4 at 2.77 Å) [cuboctahedron]", "Pd1 and Pd2": "12 Pt at 2.77 to 2.79 Å [cuboctahedron]", "Pt1": "8 Pt at 2.76 Å and 4 Rh at 2.77 Å [cuboctahedron]", "Pt2, Pt3, Pt4 and Pt6": "8 Pt at 2.77 to 2.79 Å and 4 Pd at 2.77 to 2.79 Å [cuboctahedron]", "Pt5": "2 Rh at 2.76 Å, 8 Pt (2 at 2.76, 4 at 2.77 and 2 at 2.79 Å) and 2 Pd at 2.79 Å [cuboctahedron]"}, "shortest_distances_of_other_pairs_Å": {"Rh–Pd": 3.92, "Rh–Rh": 3.92, "Pd–Pd": 3.92}, "lowest_mixture_of_other_formulas": [{"formula": "PdPt3", "space_group": "Cmmm", "share_of_atoms": 0.6, "formation_energy_eV_per_atom": -0.03, "structure_is_from": "Alexandria"}, {"formula": "RhPdPt6", "space_group": "P4/mmm", "share_of_atoms": 0.4, "formation_energy_eV_per_atom": -0.033, "structure_is_from": "Alexandria"}], "energy_above_that_mixture_meV_per_atom": 3}, "notes_on_the_results": {"notes": ["Spin–orbit coupling takes its largest spin moment from 1.19 to 0.75 μB."]}, "run_times": {"relaxation_and_ground_state": ["The learned potential PET-MAD, first guess at the structure, which DFT may not use (20 atoms): 8 s on 4 vCPUs (AMD EPYC).", "r²SCAN single point, 6 runs (20 atoms): from 37 s (100 k-points, light settings) to 2.1 min (100 k-points, spin-polarised, light settings) on 4 vCPUs (Intel Xeon), summing to 8.4 min.", "r²SCAN single point, 15 runs (spin-polarised): from 26 s (20 atoms, 162 k-points, light settings) to 12 min (40 atoms, 392 k-points) on 16 vCPUs (Intel Xeon), summing to 35 min.", "r²SCAN relaxation, 5 runs (spin-polarised, 4 steps): from 41 s (20 atoms, 128 k-points) to 10 min (40 atoms, 392 k-points) on 16 vCPUs (Intel Xeon), summing to 16 min.", "r²SCAN single point, 2 runs (40 atoms, spin-polarised, light settings): 4.7 min (50 k-points) and 4.9 min (81 k-points) on 16 vCPUs (Intel Xeon).", "r²SCAN single point, 2 runs (40 atoms, 200 k-points, spin-polarised): 36 to 53 min each on 32 vCPUs (Intel Xeon).", "r²SCAN relaxation, 2 runs (40 atoms, spin-polarised, 5 steps): 51 min (60 k-points) and 1.7 h (200 k-points) on 32 vCPUs (Intel Xeon).", "r²SCAN single point with band energies (20 atoms, 784 k-points, bands at 96 k-points, spin-polarised): 85 s on 16 vCPUs (Intel Xeon).", "r²SCAN single point with density of states (20 atoms, 98 k-points, 784-point k-mesh for the density of states, spin-polarised): 36 s on 16 vCPUs (Intel Xeon).", "r²SCAN+SOC single point with density of states (20 atoms, 98 k-points, 784-point k-mesh for the density of states): 2.3 min on 16 vCPUs (Intel Xeon).", "Together these used 148 vCPU-hours."]}}